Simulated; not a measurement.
{"formula": "LiNbCoGa", "space_group": "F-43m", "property": "orbital make-up of the electronic states", "method": {"name": "r²SCAN, with Löwdin's projections of the states", "program": "our DFT code", "known_error": "In our tests on 61 crystals, our DFT code and VASP agreed within 0.05 eV on a centre and 1 point on a share nine times in ten, but another choice of orbitals often changes a share by 10 to 60% of itself, and typically moves a centre by 0.1 eV, or by 0.3 for an early metal's d and 0.7 for a metal's p."}, "notes": ["Our DFT code projects the states on free atoms' orbitals, made orthogonal by Löwdin's method, and our own script averages over energy, so counts and shares are approximate.", "A shell's centre is the mean energy of the middle 80% of its filled states, over all its element's atoms, and its marks are the means around their 10% and 90% points. Its count includes its share of the bonds, so a formally empty shell has one too.", "Energies are from the valence-band top, and states are counted down to −12 eV, or −17 for Nb 4d, Ga 4s and Ga 4p. A shell may have gaps between its marks, so its centre is a mean and needn't be a level. Weight in a distant band can pull a mark far out, and the centre too.", "The shares of the highest filled and the lowest empty state are means over any states that are degenerate with them. Those within 0.3 eV can differ, since a flatter band nearby can outweigh that state.", "The rest of the states lies in shells that aren't named, such as most elements' outer s, or in no orbital, as between the atoms. Most metals' empty p shells aren't projected on, so their neighbours' counts and shares take in part of that weight.", "The remaining notes are on the crystal's structure and ground state.", "In an intermetallic compound, boride, carbide or silicide of a transition metal, the gap in r²SCAN can be too wide as well as too narrow."], "values": {"filled_shells": {"Nb 4d": {"electrons_per_atom": 4.4, "centre_eV": -2.19, "lower_mark_eV": -4.9, "upper_mark_eV": -0.7}, "Co 3d": {"electrons_per_atom": 7.9, "centre_eV": -1.76, "lower_mark_eV": -3.1, "upper_mark_eV": -0.8}, "Ga 4s": {"electrons_per_atom": 1.1, "centre_eV": -7.13, "lower_mark_eV": -8.2, "upper_mark_eV": -4.1}, "Ga 4p": {"electrons_per_atom": 2.7, "centre_eV": -2.67, "lower_mark_eV": -4.5, "upper_mark_eV": -0.7}}, "shares_within_0.3_eV_of_the_valence_band_top_percent": {"Ga 4p": 40, "Co 3d": 37, "Nb 4d": 16, "the rest": 7}, "shares_within_0.3_eV_of_the_conduction_band_bottom_percent": {"Co 3d": 44, "Nb 4d": 43, "Ga 4p": 10, "the rest": 3}, "shares_of_the_highest_filled_state_percent": {"Ga 4p": 51, "Co 3d": 36, "Nb 4d": 5, "the rest": 8}, "shares_of_the_lowest_empty_state_percent": {"Co 3d": 55, "Nb 4d": 29, "Ga 4p": 11, "the rest": 4}}, "structure": {"cell": {"a": 5.884}, "sites": [["Li", "4a", 0, 0, 0], ["Nb", "4c", 0.25, 0.25, 0.25], ["Co", "4b", 0.5, 0.5, 0.5], ["Ga", "4d", 0.75, 0.75, 0.75]], "relaxed_in": "r²SCAN", "starting_structure": "a calculated one from the Alexandria database"}, "ground_state": {"method": "r²SCAN", "program": "our DFT code", "energy_above_hull_meV_per_atom": 0, "magnetic_order": "none"}, "run_times": {"this_property": ["Our DFT code, r²SCAN single point with density of states (4 atoms, 8×8×8 k-mesh, 16×16×16 k-mesh for the density of states): 18 s on 4 vCPUs (Intel Xeon)."]}}